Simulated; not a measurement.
{"formula": "CaIn2P2", "space_group": "P6_3/mmc", "property": "band gap's change with temperature", "method": {"name": "the non-adiabatic theory of Allen, Heine and Cardona, with r²SCAN's electrons and harmonic phonons from displaced atoms in a supercell, and a learned potential's thermal expansion", "program": "VASP 6.6.1, with our DFT code for the Born charges, the electronic permittivity and the expansion's effect on the gap; UPET 0.3.1 for the learned potentials; phonopy 4.13.0 to test the phonons; and our own scripts for the force constants, the longest polar waves, Fröhlich's estimate and the expansion", "known_error": "In our tests on tetrahedral group IV, III–V and II–VI semiconductors, 12 slopes near 300 K were typically 12% off measurement, mostly too gentle, and 15 zero-point shifts 40% off (most against the values in Miglio et al., arXiv:2011.12765), mostly too large in size, but other crystals may err far more: in LiH the method missed nearly all of the gap's measured fall from 0 to 300 K."}, "notes": ["Each shift, and each change of the cell, is from the static crystal, whose atoms are at rest. A band edge's shift is positive upward in energy. The edges' wave vectors are the ground state's, and a real or warm crystal may order its valleys otherwise. Excitons, spin–orbit coupling and the phonons' anharmonicity are left out.", "The thermal expansion is by the quasi-harmonic approximation to first order, in the learned potential PET-OMAD, on a structure that the potential relaxed and DFT didn't. Its strains are put on the cell that is given, and DFT gives their effect on the gap.", "Such potentials' expansions are typically 10 to 20% off measurement, and sometimes far more, and they often err on which axis expands more.", "The phonons were calculated in one supercell, of 90 atoms and with one wave vector for its electrons, and interpolated to a mesh of 20×20×6, with a correction for longer polar waves.", "Fröhlich's binding, αħω, is what the field of the polar phonons alone would give a carrier at its band edge, and is only for comparison. Its mass is the square of the mean of √m over directions and over the edge's bands, a polar phonon's energy from the edge.", "The gap at 300 K is the ground state's gap plus the shift, so it has that gap's error."], "structure": {"cell": {"a": 4.048, "c": 17.479}, "sites": [["Ca", "2a", 0, 0, 0], ["In", "4f", "1/3", "2/3", 0.1701], ["P", "4f", "1/3", "2/3", 0.6027]], "relaxed_in": "r²SCAN", "starting_structure": "a measured one from the Crystallography Open Database"}, "values": {"slope_at_300_K_meV_per_K": -0.27, "zero_point_shift_meV": -64, "shift_at_300_K_meV": -116, "change_from_0_to_300_K_meV": -52, "band_gap_at_300_K_in_r²SCAN_eV": 0.72, "by_vibrations_at_a_fixed_lattice": {"slope_at_300_K_meV_per_K": -0.17, "zero_point_shift_meV": -47, "shift_at_300_K_meV": -80}, "by_thermal_expansion": {"slope_at_300_K_meV_per_K": -0.1, "zero_point_shift_meV": -17, "shift_at_300_K_meV": -36}, "valence_edge_at_a_fixed_lattice": {"at": "Γ", "slope_at_300_K_meV_per_K": -0.03, "zero_point_shift_meV": 12, "shift_at_300_K_meV": 4}, "conduction_edge_at_a_fixed_lattice": {"at": "M", "slope_at_300_K_meV_per_K": -0.2, "zero_point_shift_meV": -35, "shift_at_300_K_meV": -76}, "frohlich_coupling": {"hole": 0.4, "electron": 0.39}, "frohlich_binding_meV": {"hole": 16, "electron": 15}, "frohlich_mass_m_e": {"hole": 0.29, "electron": 0.28}, "mean_electronic_permittivity": 10.1, "mean_static_permittivity": 17.1, "mean_polar_phonon_meV": 39, "mean_phonon_meV": 22, "rms_displacement_along_one_axis_pm": {"P": {"0 K": 5.0, "300 K": 9.0}, "Ca": {"0 K": 5.3, "300 K": 10.0}, "In": {"0 K": 4.0, "300 K": 9.7}}, "volume_change_in_a_learned_potential_percent": {"0 K": 0.55, "300 K": 1.19}, "axes_change_at_300_K_in_a_learned_potential_percent": {"a": 0.41, "c": 0.36}}, "ground_state": {"method": "r²SCAN", "program": "our DFT code", "energy_above_hull_meV_per_atom": 0, "band_gap_eV": 0.84, "magnetic_order": "none"}, "notes_on_the_results": {"notes": ["A second learned potential, PET-MAD, gives its own expansion, likewise of a structure that it relaxed, which moves the gap by −14 meV at 0 K and −28 meV at 300 K, with a slope of −0.076 meV/K.", "Halving that mesh moves the shifts at 0 and 300 K by 11 and 6 meV, and the slope by 0.03 meV/K.", "In VASP's runs for the vibrations, the gap between the wave vectors of the ground state's edges is 0.84 eV before any shift.", "The remaining notes are on the crystal's structure and ground state.", "At its size, the gap in r²SCAN is typically 20 to 40% too narrow, by our tests, and can be under half the real one."]}, "run_times": {"this_property": ["Our DFT code, r²SCAN single point, 8 runs (10 atoms): from 6 s to 9 s (both of those: 243 k-points) on 4 vCPUs (AMD EPYC), summing to 63 s.", "Our DFT code, r²SCAN DFPT permittivity and Born charges with their ground state (10 atoms, 128 k-points, further k-points of its own for the field's response): 34 s on 16 vCPUs (AMD EPYC).", "The learned potential PET-OMAD, relaxation, and quasi-harmonic phonons in supercells (10-atom unit cell): 64 s on 4 vCPUs (AMD EPYC).", "Our DFT code, r²SCAN single point with band energies, 7 runs (10 atoms, 128 k-points, bands at 27 k-points): 8 to 10 s each on 4 vCPUs (AMD EPYC), summing to 65 s.", "The learned potential PET-MAD, relaxation, and quasi-harmonic phonons in supercells (10-atom unit cell): 83 s on 4 vCPUs (AMD EPYC)."]}}